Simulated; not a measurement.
{"formula": "Sr2MgZn4Sn3", "space_group": "P-4m2", "property": "electric field gradients and quadrupole couplings", "method": {"name": "r²SCAN", "program": "dft", "known_error": "In our tests on 74 crystals, 83 quadrupole couplings of various elements lay typically 10% from the measured ones, and within 25% four times in five, though small ones can be far off."}, "notes": ["The gradients are for atoms at rest. Vzz is the tensor's principal value of largest size. A coupling is the size of eQVzz/h, for the isotope's tabulated quadrupole moment Q (Stone, IAEA, INDC(NDS)-0833, 2021). A site's number counts its element's sites in the structure's order.", "Spin–orbit coupling is left out, which can move the gradients at and beside Sn. In our tests it moved some heavy elements' by next to nothing, and Bi's in Bi₂Se₃ by over half."], "caution": "Some of these results are doubtful; see the notes after them.", "values": {"sites": {"Sr": {"Vzz_1e21_V_per_m2": -2.41, "asymmetry": 0.99, "isotope": "87Sr", "quadrupole_coupling_size_MHz": 17.8, "highest_NQR_line_MHz": 2.72}, "Mg": {"Vzz_1e21_V_per_m2": -1.44, "asymmetry": 0.0, "isotope": "25Mg", "quadrupole_coupling_size_MHz": 6.95, "highest_NQR_line_MHz": 2.09}, "Zn1": {"Vzz_1e21_V_per_m2": -2.49, "asymmetry": 0.0, "Vzz_axis": "along c", "isotope": "67Zn", "quadrupole_coupling_size_MHz": 7.35, "highest_NQR_line_MHz": 2.2}, "Zn2": {"Vzz_1e21_V_per_m2": -3.01, "asymmetry": 0.0, "Vzz_axis": "along c", "isotope": "67Zn", "quadrupole_coupling_size_MHz": 8.87, "highest_NQR_line_MHz": 2.66}, "Zn3": {"Vzz_1e21_V_per_m2": -1.59, "asymmetry": 0.67, "Vzz_axis": "along c (towards a neighbouring Sn)", "isotope": "67Zn", "quadrupole_coupling_size_MHz": 4.69, "highest_NQR_line_MHz": 1.31}, "Sn1": {"Vzz_1e21_V_per_m2": -3.54, "asymmetry": 0.0}, "Sn2": {"Vzz_1e21_V_per_m2": 1.31, "asymmetry": 0.12}}}, "structure": {"cell": {"a": 4.515, "c": 11.637}, "sites": [["Sr", "2g", 0, 0.5, 0.2596], ["Mg", "1a", 0, 0, 0], ["Zn", "1c", 0.5, 0.5, 0.5], ["Zn", "1d", 0, 0, 0.5], ["Zn", "2g", 0, 0.5, 0.8605], ["Sn", "1b", 0.5, 0.5, 0], ["Sn", "2g", 0, 0.5, 0.6331]], "relaxed_in": "r²SCAN", "starting_structure": "a calculated one from the Alexandria database"}, "ground_state": {"method": "r²SCAN", "program": "dft", "energy_above_hull_meV_per_atom": 42, "magnetic_order": "none"}, "notes_on_the_results": {"notes": ["At Zn3, a coarser mesh of k-points changes the gradient by 7%.", "At Sr, Mg, Sn1 and Sn2, a coarser mesh of k-points may change the gradient by up to a quarter, or by 0.04 × 10²¹ V/m² where it is small.", "Where the asymmetry is near 1, Vzz's sign and axis say little."]}, "run_times": {"this_property": ["r²SCAN single point with electric field gradients, 2 runs (10 atoms): 16 s (784 k-points) and 26 s (1,620 k-points) on 16 vCPUs (AMD EPYC)."]}}